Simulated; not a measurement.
{"formula": "Y2FeAl8", "space_group": "P4/mmm", "property": "magnetic ground state among collinear orders", "method": {"name": "r²SCAN", "program": "dft", "known_error": "On metals of V to Ni other than oxides and halides in our tests, it told rightly whether a magnet has a net moment or is an antiferromagnet in 82 of 96, made strong magnets' net moments 14% too large on average, and gave moments to 13 of 22 that have no magnetic order. Its competing phases and elements may have used any of our builds. Put on one zero, their energies agreed within 0.13 meV per atom in nine of ten, but about one magnetic run in fifty ended in another state."}, "notes": ["The moments are spins alone, and a site's is that within a sphere whose radius is about 0.4 of its atom's shortest bond.", "r²SCAN puts the magnetic metals Cr, Fe and Co too low in energy beside many of their compounds, so one that has been made can seem unstable, most of all where that element is among its competing phases.", "Plain r²SCAN's moments in the antiferromagnetic metals that we tested were about right where the measured ones are large, but 1 to 2 μB too high where those are about 2 μB or less. Plain r²SCAN also gives moments, small or large, to many metals that have no magnetic order."], "structure": {"cell": {"a": 4.221, "c": 11.155}, "sites": [["Y", "2g", 0, 0, 0.3077], ["Fe", "1a", 0, 0, 0], ["Al", "2e", 0, 0.5, 0.5], ["Al", "2h", 0.5, 0.5, 0.308], ["Al", "4i", 0, 0.5, 0.1165]], "relaxed_in": "r²SCAN", "starting_structure": "a calculated one from the Alexandria database"}, "values": {"magnetic_order": "antiferromagnetic", "kind_of_order_is_decided_in_this_method": true, "net_moment_μB_per_formula_unit": 0.0, "site_moments_μB": {"Fe": [1.67, -1.67]}}, "ground_state": {"method": "r²SCAN", "program": "dft", "energy_above_hull_meV_per_atom": 36}, "notes_on_the_results": {"notes": ["Spins are opposed in all of the Fe–Fe pairs at 4.22 Å and in none at 5.97 Å. The spins form alternating (111) layers, 2.9 Å apart.", "This is the lowest state found from six collinear starts. With the two compared states relaxed and with the full k-points, this state lies 113 meV per Fe below the state without moments."]}}